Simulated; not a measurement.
{"formula": "AgNiF3", "space_group": "R-3", "property": "magnetic ordering temperature, exchange couplings and magnons", "method": {"name": "r²SCAN+U (U = 2.4 eV on Ni) fit to collinear orders' energies, with a classical Monte Carlo", "program": "The DFT code and UppASD 6.0.2", "known_error": "On oxides and fluorides with a U it was mostly too low, and came within a quarter of the measured ordering temperature for 7 of 9 in our first test but only 1 of 11 in a second, where it gave 0.1 to 2 times the measured one, and it was far too high for a ferromagnetic iodide."}, "notes": ["These values belong to the calculated collinear order, which may well not be the real one, and another order would have others.", "The couplings are from the energies of collinear orders, with the relaxed crystal held. 13 runs were made, in cells of up to 20 atoms. The k-meshes have 36 to 81 points.", "The model leaves out anisotropy, which can hold a collinear order against a small gain.", "The Curie–Weiss temperature is much rougher than an ordering temperature, and can have the wrong sign where couplings compete.", "A coupling's neighbours are the number of such pairs that an atom of its first site has, on average.", "With the same couplings, quantum spins S would have mean-field and Curie–Weiss temperatures (S + 1)/S times as large as these classical ones.", "With a U the couplings and magnons may still be too strong. Classical spins order too low, which can hide that in the temperature.", "The remaining notes are on the crystal's structure and ground state.", "In our tests on five chlorides and bromides, the gap in r²SCAN with a U was up to 1.5 eV too narrow. We have tested no fluoride, whose gap may be several eV too narrow.", "r²SCAN+U can choose the wrong magnetic order, or give one to a crystal that really has none."], "caution": "Some of these results are doubtful; see the notes after them.", "values": {"curie_temperature_K": null, "mean_field_temperature_K": null, "curie_weiss_temperature_K": 0.97, "model_keeps_the_order": false, "magnon_bandwidth_meV": null, "mean_spins_with_what_they_induce_μB": {"Ni": 2.0}, "chief_couplings": [{"pair": "Ni–Ni", "distance_Å": 3.05, "neighbours": 3, "J_meV": 0.31}, {"pair": "Ni–Ni", "distance_Å": 5.28, "neighbours": 6, "J_meV": -0.04}, {"pair": "Ni–Ni", "distance_Å": 5.45, "neighbours": 1, "J_meV": -0.01}, {"pair": "Ni–Ni", "distance_Å": 6.1, "neighbours": 3, "J_meV": -0.05}, {"pair": "Ni–Ni", "distance_Å": 6.35, "neighbours": 6, "J_meV": -0.03}, {"pair": "Ni–Ni", "distance_Å": 6.47, "neighbours": 3, "J_meV": -0.03}]}, "structure": {"cell": {"a": 5.28, "c": 16.727}, "sites": [["Ag", "6c", 0, 0, 0.1477], ["Ni", "6c", 0, 0, 0.3371], ["F", "18f", 0.0072, 0.3762, 0.9328]], "relaxed_in": "r²SCAN+U (U = 2.4 eV on Ni)", "starting_structure": "a calculated one from the Alexandria database"}, "ground_state": {"method": "r²SCAN+U", "program": "dft", "energy_above_hull_meV_per_atom": 39, "magnetic_order": "ferromagnetic", "kind_of_order_is_decided_in_this_method": false}, "notes_on_the_results": {"notes": ["They are fitted to E = −Σ J e·e over pairs of unit vectors, so a positive J favours parallel spins. There are 6 couplings, out to 6.5 Å, which take in those of longer bonds. The fit misses the energies by 0.00 meV per spin, where those energies span 0.96 meV per spin. One of the orders lies 0.27 meV per spin below the calculated order.", "All of one atom's couplings add up to: Ni +0.25 meV.", "Cooled in UppASD, the model ends in a spiral with a period of about 10 Å, 0.28 meV per spin below this order. That gain is 68.8% of the cooled state's energy. In that state the Ni–Ni pairs at 6.35 Å that are parallel in this order have a mean cosine of −0.86, and the Ni–Ni pairs at 6.47 Å that are parallel in this order have a mean cosine of −0.86.", "In a classical Monte Carlo (UppASD) the cooled state orders at 1.0 K, against 3.1 K in mean field. Since that state isn't the collinear order that was calculated, neither of its temperatures is given as a value.", "The remaining notes are on the crystal's structure and ground state.", "The crystal lies 39 meV per atom above another structure of this formula, one from our own calculations in space group Pnma.", "The magnetic order is undecided, since the lowest states are too close to rank with confidence.", "The gap depends on the order: in r²SCAN+U and on the same k-points, another state, with opposed spins and no net moment, has a gap that is 0.14 eV wider."]}, "run_times": {"this_property": ["r²SCAN+U single point, 6 runs (spin-polarised): from 13 s (10 atoms, 81 k-points) to 37 s (20 atoms, 49 k-points) on 4 vCPUs (Intel Xeon), summing to 2.2 min.", "r²SCAN+U single point, 7 runs (20 atoms, spin-polarised): from 11 s (36 k-points) to 22 s (48 k-points) on 16 vCPUs, summing to 1.8 min.", "UppASD, classical Heisenberg Monte Carlo temperature scan with the model's ground state (2 spins and 22 couplings per cell, supercells of some thousands of spins): 55 s on 16 vCPUs (AMD EPYC).", "Together these used 52 vCPU-minutes."]}}